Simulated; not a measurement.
{"formula": "Ba6BiB3S12", "space_group": "P2_1/c", "property": "relaxed structure and ground state", "method": {"name": "optB88-vdW", "program": "VASP 6.6.1", "in_general": "The crystal is relaxed with density functional theory in VASP, a plane-wave PAW code, using optB88-vdW, a nonlocal van der Waals functional, with spin. DFT starts from a learned potential's guess (PET-MAD or PET-OMat) where that lies near the starting structure, and from the starting structure too where the guess goes far. A few collinear magnetic orders are tried wherever a moment survives, and the relaxation keeps the starting symmetry unless such an order lowers it. All this is at 0 K, for perfectly ordered crystals, without zero-point energy, spin–orbit coupling or a Hubbard U. VASP gives the energies, forces and stresses, and our own optimiser moves the atoms and the cell, with the stress corrected for the finite cutoff.", "caveats": ["Spin–orbit coupling, which is left out, may narrow this gap. In our tests on 266 insulators with bismuth, pooled over methods from PBE and r²SCAN to hybrids and G₀W₀, it took 0.45 eV off the gap in the median, and up to 1.7."]}, "values": {"volume_Å3_per_atom": 25.57, "density_g_per_cm3": 4.28, "formation_energy_eV_per_atom": -1.574, "band_gap_eV": 2.52, "least_direct_gap_eV": 2.52, "magnetic_order": "none"}, "structure": {"cell": {"a": 12.934, "b": 21.164, "c": 8.392, "beta": 101.59}, "sites": [["Ba", "4e", 0.0121, 0.1574, 0.3664], ["Ba", "4e", 0.1088, 0.6329, 0.6612], ["Ba", "4e", 0.2626, 0.0822, 0.0642], ["Ba", "4e", 0.2693, 0.0117, 0.5535], ["Ba", "4e", 0.3675, 0.6382, 0.4066], ["Ba", "4e", 0.4861, 0.6656, 0.9695], ["Bi", "4e", 0.2601, 0.2442, 0.7408], ["B", "4e", 0.0571, 0.0066, 0.7691], ["B", "4e", 0.2391, 0.7208, 0.0287], ["B", "4e", 0.4713, 0.531, 0.7332], ["S", "4e", 0.079, 0.0178, 0.2418], ["S", "4e", 0.0935, 0.0859, 0.7096], ["S", "4e", 0.1072, 0.2054, 0.0242], ["S", "4e", 0.1401, 0.7352, 0.391], ["S", "4e", 0.1648, 0.5475, 0.3503], ["S", "4e", 0.227, 0.6351, 0.034], ["S", "4e", 0.2631, 0.1521, 0.4223], ["S", "4e", 0.3368, 0.557, 0.7332], ["S", "4e", 0.3519, 0.7418, 0.6608], ["S", "4e", 0.4066, 0.2061, 0.106], ["S", "4e", 0.4338, 0.0878, 0.8173], ["S", "4e", 0.4943, 0.5501, 0.2065]], "relaxed_in": "optB88-vdW", "starting_structure": "a measured one from the Crystallography Open Database", "before_relaxation": {"space_group": "P2_1/c", "cell": {"a": 12.946, "b": 21.17, "c": 8.421, "beta": 101.69}, "sites": [["Ba", "4e", 0.0121, 0.1581, 0.3697], ["Ba", "4e", 0.1096, 0.6322, 0.659], ["Ba", "4e", 0.2637, 0.0824, 0.0614], ["Ba", "4e", 0.2684, 0.012, 0.5496], ["Ba", "4e", 0.369, 0.6377, 0.4052], ["Ba", "4e", 0.4862, 0.6665, 0.9697], ["Bi", "4e", 0.26, 0.247, 0.738], ["B", "4e", 0.057, 0.0057, 0.7698], ["B", "4e", 0.2371, 0.7207, 0.0279], ["B", "4e", 0.472, 0.5306, 0.7349], ["S", "4e", 0.0785, 0.0187, 0.2383], ["S", "4e", 0.0923, 0.0848, 0.7096], ["S", "4e", 0.1096, 0.2049, 0.0266], ["S", "4e", 0.135, 0.7372, 0.3934], ["S", "4e", 0.1645, 0.5486, 0.3459], ["S", "4e", 0.2303, 0.6353, 0.0316], ["S", "4e", 0.2629, 0.1525, 0.4189], ["S", "4e", 0.3371, 0.5563, 0.7297], ["S", "4e", 0.3468, 0.74, 0.659], ["S", "4e", 0.4086, 0.206, 0.1158], ["S", "4e", 0.4334, 0.0874, 0.8146], ["S", "4e", 0.4934, 0.5497, 0.2036]]}}, "measured": ["The calculation began from the structure of COD 4342933 (Li et al., Inorganic Chemistry, 2015, doi:10.1021/acs.inorgchem.5b00189)."], "notes_on_the_results": {"notes": ["Relaxed Ba₆BiB₃S₁₂: space group P2_1/c, 88 atoms in the primitive cell, 25.57 Å³ per atom, 4.28 g/cm³", "Neighbours: Ba1 has 9 S at 3.09 to 3.85 Å. Ba2 has 9 S (8 at 3.19 to 3.37 and 1 at 3.90 Å) [1 more S at 4.47 Å]. Ba3 and Ba6 have 9 S at 3.14 to 3.66 Å. Ba4 has 8 S at 3.15 to 3.32 Å. Ba5 has 9 S at 3.09 to 3.57 Å. Bi has 5 S (3 at 2.61 to 2.67 and 2 at 3.32 to 3.36 Å) [BiS₃ trigonal pyramid; 1 more S at 3.48 Å]. B1, B2 and B3 have 3 S at 1.80 to 1.84 Å. S1, S2, S11 and S12 have 1 B at 1.82 to 1.84 Å and 4 Ba at 3.14 to 3.41 Å. S3 has 1 Bi at 2.63 Å and 4 Ba at 3.27 to 3.49 Å. S4, S5 and S6 have 1 B at 1.80 to 1.83 Å and 5 Ba at 3.09 to 3.85 Å. S7 and S10 have 2 Bi (1 at 2.61 to 2.67 and 1 at 3.32 to 3.36 Å) and 4 Ba at 3.16 to 3.66 Å. S8 has 1 B at 1.82 Å and 5 Ba at 3.30 to 3.38 Å. S9 has 1 B at 1.83 Å and 5 Ba (4 at 3.09 to 3.25 and 1 at 3.90 Å). The shortest Ba–B distance is 3.45 Å and Ba–Bi 3.96 Å.", "DFT ends in this structure both from the starting structure and from a learned potential's guess.", "Formation energy: −1.574 eV per atom, from bcc Ba (space group Im-3m), rhombohedral Bi (space group R-3m), α-rhombohedral B (space group R-3m) and orthorhombic S₈ (space group Fddd).", "Magnetism: no moments survive from a start with parallel spins.", "Band gap (optB88-vdW): 2.52 eV, direct, at a point near k = (0.05, 0, −0.1). The valence bands are as high at the zone-boundary point k = (0.5, 0, 0), to within 0.01 eV. Spin–orbit coupling, which is left out, may narrow this gap. In our tests on 266 insulators with bismuth, pooled over methods from PBE and r²SCAN to hybrids and G₀W₀, it took 0.45 eV off the gap in the median, and up to 1.7. Here k is in the reciprocal axes of the conventional cell."]}, "run_times": {"this_calculation": ["The learned potential PET-MAD, first guess at the structure, which DFT may not use (88 atoms): 37 s on 4 vCPUs (AMD EPYC).", "VASP, optB88-vdW single point, 3 runs (88 atoms): from 17 min (4 k-points, spin-polarised, light settings) to 31 min (12 k-points) on 32 vCPUs (AMD EPYC), summing to 68 min.", "The learned potential PET-OMat, finite-difference Hessian to precondition DFT's relaxation, 2 runs (88 atoms): 35 to 39 s each on 4 vCPUs (AMD EPYC).", "VASP, optB88-vdW relaxation, 2 runs (88 atoms): 36 min (3 k-points, 4 steps) and 66 min (4 k-points, 5 steps) on 32 vCPUs.", "VASP, optB88-vdW single point with band energies (88 atoms, 6 k-points, bands at 97 k-points): 5.8 h on 32 vCPUs (Intel Xeon).", "Together these used 277 vCPU-hours."]}}